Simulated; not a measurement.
{"title": "GeCl₃* + H* → GeCl₂* + HCl(g), at neighbouring atoms of two dimers in one row (Ge–GeCl₃ and Ge–H) on otherwise H-covered Ge(001)-2×1", "sort": "elimination from an adsorbed fragment", "process": "epitaxy on Ge from the vapour, or its doping, pretreatment or contamination", "equation": "GeCl₃* + H* → GeCl₂* + HCl(g)", "surface": "H-covered Ge(001)-2×1: rows of dimers, eight to a cell. Each dangling bond bears H, except at the reacting site. The site is neighbouring atoms of two dimers in one row (Ge and Ge), of which the first bears GeCl₃ and the second H. In the equation, * marks a group on the surface.", "series": [{"series": "elimination from an adsorbed fragment, as the reaction changes (crystal: Ge; face: (001)-2×1; cover of the other sites: H; site: neighbouring atoms of two dimers in one row)", "what_changes": "the reaction", "here": "GeCl₃* + H* → GeCl₂* + HCl(g), at neighbouring atoms of two dimers in one row (Ge–GeCl₃ and Ge–H)"}, {"series": "elimination from an adsorbed fragment, as the crystal changes (reaction: GeCl₃* + H* → GeCl₂* + HCl(g); face: (001)-2×1; cover of the other sites: H; site: neighbouring atoms of two dimers in one row)", "what_changes": "the crystal", "here": "Ge, at neighbouring atoms of two dimers in one row (Ge–GeCl₃ and Ge–H)"}, {"series": "elimination from an adsorbed fragment, as the site changes (reaction: GeCl₃* + H* → GeCl₂* + HCl(g); crystal: Ge; face: (001)-2×1; cover of the other sites: H)", "what_changes": "the site", "here": "at neighbouring atoms of two dimers in one row (Ge–GeCl₃ and Ge–H)"}], "method": {"slab": "The slab has 7 atomic layers, and was built at the bulk's r²SCAN+rVV10 lattice constants. Its lowest two layers are held, as is the underside's ending of H. The top's reconstruction and cover were chosen, and weren't tested against others. For this record DFT relaxed all but the 64 held atoms of the slab's 163 (Ge₁₁₃H₄₇Cl₃), in a periodic cell of 16.00 by 16.00 Å at 90° (2.56 nm²) that is 27.5 Å high.", "dft": "Plane-wave PAW DFT in our DFT code, with a cutoff of 510 eV (around which the plane waves fade out), the single k-point (0.25, 0.25), Gaussian smearing of 0.02 eV and a dipole correction. Each gas is one molecule in a box, at the same cutoff. Structures were converged on r²SCAN+rVV10's own forces, to 0.03 eV/Å unless a doubt says otherwise, by our optimiser, in which a learned potential only chooses the next point. Each energy is then a single point with a search for lower electronic states, magnetic ones included. The values in HSE06-D3(BJ), rev-vdW-DF2 and RPBE are such single points on r²SCAN+rVV10's structures, and not those methods' own minima or saddles. RPBE has no dispersion term, so can put a state that dispersion binds, as it does a large adsorbed molecule, far too high.", "search": "Paths were searched with the potential PET-MAD (PET-MAD-S 1.6, learned from r²SCAN without spin), with D3(BJ) added. From 6 choices of reacting atoms it relaxed 97 poses with the bonds half made, tried to climb from 15 of them to saddles, and drove the bonds from 10 other starts, and found 18 paths, repeats included. The choices were of these sorts: the group's Cl leaves with the other site's H; the group's Cl leaves with the other site's H, and its Ge atom bonds to that site. 3 of the lowest paths were then tried in DFT. The record gives one that runs downhill from the gas if there is one, and otherwise the lowest, preferring those without side reactions. Each saddle has a negative curvature in DFT, and was followed down on both sides. A lower path, or another reaction altogether, may exist.", "zero_point_terms": "They are harmonic, from the vibrations of 11 atoms at and around the reacting bonds, with all the others held. Each is for r²SCAN+rVV10's own states, and needn't suit a method whose value is between others."}, "known_errors": ["This sort of step hasn't been checked against measurements. Where 17 of our saddles' energies from the gas were set against experiments, mostly for small molecules on silicon and metals, r²SCAN+rVV10 was off by 0.38 eV on average (70% of their mean size), and too low in 16. On the same structures the error was 0.30 eV (55%) in rev-vdW-DF2, 0.28 eV (51%) in RPBE.", "In 94 random steps of this kind, a second search with two to four times the tries found a path more than 0.1 eV lower, or one with no barrier, in 6, where barriers averaged 1.0 eV. Six slower ones hadn't ended, and neither search can find a mechanism that wasn't among its routes.", "On our structures, mostly of non-metals, VASP's single points repeated 133 of r²SCAN+rVV10's barriers to 0.008 eV on average (1% of their mean size), and 159 reaction energies to 0.012 eV (1%). A finer k-mesh moved such values by under 0.01 eV on average (under 1%), and by 0.17 eV at most.", "Energies are electronic ones, extrapolated to no smearing, with no zero-point, thermal or entropy terms and no spin–orbit coupling. They hold for this slab and coverage, and the slab's size wasn't varied for this case."], "doubts": ["Some of these results are doubtful; see the notes after them."], "reacting_bonds": {"site_and_mechanism": "the group's Cl leaves with the other site's H", "bonds_to_form": ["Cl161–H159"], "bonds_to_break": ["Ge160–Cl161", "Ge15–H159"]}, "outcome": "One saddle was found on the path. The path's largest rise is from the surface before the step to the products apart.", "values": [{"quantity": "barrier", "definition": "The energy of the saddle less that of the surface before the step.", "eV": {"r²SCAN+rVV10": 2.12, "HSE06-D3(BJ)": 2.2, "rev-vdW-DF2": 1.68, "RPBE": 1.75}, "agreement": "The slab's 3 methods with dispersion span 0.52 eV, or 25% of r²SCAN+rVV10's value.", "zero_point_term_to_add_eV": {"r²SCAN+rVV10": -0.1}}, {"quantity": "reverse barrier", "definition": "The energy of the saddle less that of the path's end.", "eV": {"r²SCAN+rVV10": 0.09, "HSE06-D3(BJ)": 0.14, "rev-vdW-DF2": -0.03, "RPBE": -0.08}, "agreement": "The slab's 3 methods with dispersion lie on both sides of zero, and span 0.17 eV. RPBE, without dispersion, has the opposite sign to r²SCAN+rVV10.", "zero_point_term_to_add_eV": {"r²SCAN+rVV10": -0.04}}, {"quantity": "largest rise", "definition": "Each method's own largest rise from one state to a later one, between the reactants and the products, among the states that it calculated. In r²SCAN+rVV10 it's from the surface before the step to the products apart.", "eV": {"r²SCAN+rVV10": 2.3, "HSE06-D3(BJ)": 2.37, "rev-vdW-DF2": 1.91, "RPBE": 1.84}, "agreement": "The slab's 3 methods with dispersion span 0.46 eV, or 20% of r²SCAN+rVV10's value.", "zero_point_term_to_add_eV": {"r²SCAN+rVV10": -0.08}}, {"quantity": "reaction energy", "definition": "The energy of the products apart less that of the surface before the step. It's negative where the step releases energy. The surface after was relaxed from this path's end, and may not be in its lowest form.", "eV": {"r²SCAN+rVV10": 2.3, "HSE06-D3(BJ)": 2.37, "rev-vdW-DF2": 1.91, "RPBE": 1.66}, "agreement": "The slab's 3 methods with dispersion agree on the sign, and span 0.46 eV, or 20% of r²SCAN+rVV10's value. RPBE, without dispersion, has the same sign as r²SCAN+rVV10.", "zero_point_term_to_add_eV": {"r²SCAN+rVV10": -0.08}}, {"quantity": "reaction energy to the lowest product found", "definition": "The same equation's energy, to the lowest product of a separate search over sites and conformers, which a learned potential proposed and DFT relaxed. No path to that product was calculated. This case's series take this value. Its route or site, before it relaxed: the group's Cl leaves with the other site's H, and its Ge atom bonds to that site. In it Ge15 is bonded to Ge27, Ge16, Ge31 and Ge160; Ge160 is bonded to Cl163, Cl162, Ge11 and Ge15.", "eV": {"r²SCAN+rVV10": 1.43, "HSE06-D3(BJ)": 1.45, "rev-vdW-DF2": 1.13, "RPBE": 0.78}, "agreement": "The slab's 3 methods with dispersion agree on the sign, and span 0.32 eV, or 22% of r²SCAN+rVV10's value. RPBE, without dispersion, has the same sign as r²SCAN+rVV10."}, {"quantity": "reaction energy before anything leaves", "definition": "The energy of the path's end less that of the surface before the step.", "eV": {"r²SCAN+rVV10": 2.04, "HSE06-D3(BJ)": 2.06, "rev-vdW-DF2": 1.71, "RPBE": 1.84}, "agreement": "The slab's 3 methods with dispersion agree on the sign, and span 0.35 eV, or 17% of r²SCAN+rVV10's value. RPBE, without dispersion, has the same sign as r²SCAN+rVV10.", "zero_point_term_to_add_eV": {"r²SCAN+rVV10": -0.05}}, {"quantity": "desorption energy of what leaves", "definition": "The energy of the products apart less that of the path's end. It includes the surface's relaxation afterwards, and no barrier to it was searched for.", "eV": {"r²SCAN+rVV10": 0.26, "HSE06-D3(BJ)": 0.3, "rev-vdW-DF2": 0.19, "RPBE": -0.18}, "agreement": "The slab's 3 methods with dispersion agree on the sign, and span 0.11 eV, or 42% of r²SCAN+rVV10's value. RPBE, without dispersion, has the opposite sign to r²SCAN+rVV10.", "zero_point_term_to_add_eV": {"r²SCAN+rVV10": -0.02}}], "rate_constants": {"about": "log₁₀ of rates in s⁻¹ over one saddle at one site, by harmonic transition-state theory. Each takes its method's energies, and r²SCAN+rVV10's quantum vibrations of the atoms that the zero-point terms cover, with those under 50 cm⁻¹ raised to that. The spread is that of the methods with dispersion. It isn't the whole error, since tunnelling, other paths, anharmonic motion and the other atoms' entropy are left out. None is given where a barrier is too low for the theory, or from a molecule that the method binds by under 3kT. They haven't been checked against measurements, and aren't rates of growth or etching.", "tables": [{"of": "From the surface before the step over the saddle. The products lie above this saddle, so the whole step can be far slower.", "rates": [{"celsius": 300, "log10_per_second": {"r²SCAN+rVV10": -4.0, "HSE06-D3(BJ)": -4.7, "rev-vdW-DF2": -0.1, "RPBE": -0.8}, "spread_in_decades": 4.6}, {"celsius": 400, "log10_per_second": {"r²SCAN+rVV10": -1.3, "HSE06-D3(BJ)": -1.9, "rev-vdW-DF2": 2.0, "RPBE": 1.5}, "spread_in_decades": 3.9}, {"celsius": 500, "log10_per_second": {"r²SCAN+rVV10": 0.7, "HSE06-D3(BJ)": 0.2, "rev-vdW-DF2": 3.6, "RPBE": 3.1}, "spread_in_decades": 3.4}]}, {"of": "Backwards from the path's end over the saddle. The molecule can desorb instead, so this doesn't rank gases by how readily they react.", "rates": [{"celsius": 300, "log10_per_second": {"r²SCAN+rVV10": 11.7, "HSE06-D3(BJ)": 11.2, "rev-vdW-DF2": null, "RPBE": null}}, {"celsius": 400, "log10_per_second": {"r²SCAN+rVV10": 11.7, "HSE06-D3(BJ)": 11.3, "rev-vdW-DF2": null, "RPBE": null}}, {"celsius": 500, "log10_per_second": {"r²SCAN+rVV10": 11.8, "HSE06-D3(BJ)": 11.4, "rev-vdW-DF2": null, "RPBE": null}}]}]}, "notes": ["In rev-vdW-DF2 the atoms' moments differ much from r²SCAN+rVV10's in the saddle.", "In RPBE the atoms' moments differ much from r²SCAN+rVV10's in the saddle."], "states": {"about": "All of these are r²SCAN+rVV10's, unless a key names another method. An atom's number is its place in the cell, and a bonded neighbour is any atom within about 1.3 times the sum of the covalent radii, which at a saddle can be a mere contact. Energies count from the surface before the step, with any arriving gas far away. An imaginary wavenumber is from DFT's curvature along a direction that the optimiser's model gave, so its size is a lower limit. Stiff vibrations are the harmonic ones above 1300 cm⁻¹, of the atoms around the reacting bonds alone. Bader's charges are left out where their basins were doubtful, and on a slab with covalent bonds between like atoms, where their signs can mislead. Löwdin's are on another scale, and are too positive by the electrons that their orbitals miss, as their mean shows. Atoms' moments are Hirshfeld's. A slab's gap and edges are those of the whole thin slab at its k-points, surface states and underside included, so they aren't the material's own. Those points omit Γ, so they can overstate even the slab's gap, and serve only to compare states. Where a molecule has no bound empty level, its LUMO is a state of its box. The dipole is the whole cell's, and is positive where its positive end is on top.", "in_order": [{"state": "the surface before the step", "is": "a minimum", "energy_eV": 0.0, "lengths_Å": {"Cl161–H159": 6.1, "Ge160–Cl161": 2.17, "Ge15–H159": 1.53}, "stiff_vibrations_per_cm": [2056, 2079], "bonded_neighbours_Å": {"Ge15": "H159 1.53, Ge31 2.45, Ge27 2.45, Ge16 2.49", "H159": "Ge15 1.53", "Ge160": "Cl162 2.15, Cl161 2.17, Cl163 2.17, Ge11 2.44", "Cl161": "Ge160 2.17"}, "loewdin_charges_e": {"Ge15": 0.1, "H159": -0.01, "Ge160": 0.78, "Cl161": -0.25, "mean of all atoms": 0.03}, "gap_eV": {"r²SCAN+rVV10": 1.77, "HSE06-D3(BJ)": 2.16}, "band_edges_from_the_vacuum_eV": {"r²SCAN+rVV10": {"highest_filled": -5.42, "lowest_empty": -3.65}, "HSE06-D3(BJ)": {"highest_filled": -5.59, "lowest_empty": -3.43}}, "dipole_e_Å": -0.24}, {"state": "the path's start", "is": "a minimum", "energy_eV": 0.02, "lengths_Å": {"Cl161–H159": 3.24, "Ge160–Cl161": 2.16, "Ge15–H159": 1.53}}, {"state": "the saddle", "is": "a saddle", "energy_eV": 2.12, "lengths_Å": {"Cl161–H159": 1.39, "Ge160–Cl161": 3.06, "Ge15–H159": 2.02}, "angles_deg": {"Ge160–Cl161–H159": 115, "Ge15–H159–Cl161": 163}, "imaginary_wavenumber_per_cm": 98, "stiff_vibrations_per_cm": [1420, 2054], "bonded_neighbours_Å": {"Ge15": "Ge31 2.45, Ge27 2.46, Ge16 2.51", "H159": "Cl161 1.39", "Ge160": "Cl163 2.22, Cl162 2.22, Ge11 2.53", "Cl161": "H159 1.39"}, "loewdin_charges_e": {"Ge15": 0.01, "H159": 0.16, "Ge160": 0.54, "Cl161": -0.21, "mean of all atoms": 0.03}, "moments_muB": {"cell": 0.0, "Ge160": 0.3, "Ge15": -0.26, "Ge11": 0.11}, "gap_eV": {"r²SCAN+rVV10": 0.61, "HSE06-D3(BJ)": 0.91}, "dipole_e_Å": -0.35}, {"state": "the path's end", "is": "a minimum", "energy_eV": 2.04, "lengths_Å": {"Cl161–H159": 1.32, "Ge160–Cl161": 3.4, "Ge15–H159": 2.39}, "stiff_vibrations_per_cm": [2053, 2394], "bonded_neighbours_Å": {"Ge15": "Ge31 2.45, Ge27 2.46, Ge16 2.51", "H159": "Cl161 1.32", "Ge160": "Cl162 2.22, Cl163 2.22, Ge11 2.53", "Cl161": "H159 1.32"}, "loewdin_charges_e": {"Ge15": -0.02, "H159": 0.22, "Ge160": 0.49, "Cl161": -0.18, "mean of all atoms": 0.03}, "moments_muB": {"cell": 0.0, "Ge15": -0.43, "Ge160": 0.39, "Ge11": 0.16}, "gap_eV": {"r²SCAN+rVV10": 0.71, "HSE06-D3(BJ)": 1.02}, "dipole_e_Å": -0.26}, {"state": "the surface after the step", "is": "a minimum", "stiff_vibrations_per_cm": [2052], "bonded_neighbours_Å": {"Ge15": "Ge27 2.45, Ge31 2.46, Ge16 2.52", "Ge160": "Cl163 2.22, Cl162 2.23, Ge11 2.54"}, "loewdin_charges_e": {"Ge15": 0.03, "Ge160": 0.46, "mean of all atoms": 0.03}, "moments_muB": {"cell": 0.0, "Ge15": -0.47, "Ge160": 0.34, "Ge11": 0.15}, "gap_eV": {"r²SCAN+rVV10": 0.53, "HSE06-D3(BJ)": 0.77}, "band_edges_from_the_vacuum_eV": {"r²SCAN+rVV10": {"highest_filled": -5.31, "lowest_empty": -4.78}, "HSE06-D3(BJ)": {"highest_filled": -5.41, "lowest_empty": -4.64}}, "dipole_e_Å": -0.21}, {"state": "the leaving gas", "is": "a molecule of HCl", "lengths_Å": {"Cl161–H159": 1.28}, "stiff_vibrations_per_cm": [2971], "bonded_neighbours_Å": {"H159": "Cl161 1.28", "Cl161": "H159 1.28"}, "loewdin_charges_e": {"H159": 0.28, "Cl161": -0.19, "mean of all atoms": 0.05}, "homo_lumo_gap_eV": {"r²SCAN+rVV10": 7.77, "HSE06-D3(BJ)": 8.29}}]}, "structures": {"about": "Positions in Å of the reacting groups and the atoms that hold them, with the vacuum along +z. The slab is periodic in its plane, so two bonded atoms may be printed a cell apart. The minima and saddles are r²SCAN+rVV10's.", "the path's start": "Ge11 8.79 7.99 15.22; Ge15 8.76 12.02 15.35; Ge16 11.25 12.00 15.34; Ge27 8.10 10.04 14.07; Ge31 8.12 14.00 14.07; H159 8.21 12.02 16.79; Ge160 7.90 7.67 17.45; Cl161 7.25 9.44 18.50; Cl162 6.15 6.38 17.38; Cl163 9.29 6.64 18.75", "the saddle": "Ge11 8.78 8.00 15.26; Ge15 8.74 12.03 15.34; Ge16 11.26 12.01 15.33; Ge27 8.09 10.02 14.08; Ge31 8.11 14.01 14.06; H159 7.97 11.35 17.08; Ge160 7.94 7.52 17.60; Cl161 7.53 10.51 18.10; Cl162 6.15 6.23 17.30; Cl163 9.46 6.09 18.34", "the path's end": "Ge11 8.80 7.99 15.26; Ge15 8.77 12.00 15.32; Ge16 11.28 12.00 15.32; Ge27 8.10 10.00 14.06; Ge31 8.11 14.00 14.07; H159 7.15 11.09 16.83; Ge160 8.08 7.63 17.66; Cl161 6.17 10.43 17.40; Cl162 6.24 6.41 17.42; Cl163 9.56 6.09 18.27"}, "notes_on_the_results": {"doubts": ["On this path the group's Ge atom doesn't bond to the site that has lost its H. So the path's reaction energy, and any reverse barrier, are those of a form that lies well above the lowest product.", "This path's product lies 0.9 eV above the lowest that was found in r²SCAN+rVV10, so the rise to it is this path's alone, and the step's may be far lower."]}, "run_times": ["relaxations with the learned potential PET-MAD and D3(BJ) (163 atoms): 54 s on 8 vCPUs (AMD EPYC).", "search for the step's paths with the learned potential PET-MAD and D3(BJ) (163 atoms): 6,152 s on 16 vCPUs (AMD EPYC).", "r²SCAN+rVV10 relaxation in our DFT code, with the learned potential PET-MAD choosing the steps, 5 runs (161 to 163 atoms): 142 to 3,039 s each on 16 vCPUs (AMD EPYC, Intel Xeon).", "r²SCAN+rVV10 single point in our DFT code, with a search for lower electronic states, 9 runs (161 to 163 atoms): 271 to 1,370 s each on 16 vCPUs (AMD EPYC, AMD EPYC 9755, Intel Xeon).", "r²SCAN+rVV10 search for saddles and their ends in our DFT code, with the learned potential PET-MAD choosing the steps (163 atoms): 27,352 s on 16 vCPUs (Intel Xeon).", "r²SCAN+rVV10 relaxation of a molecule in our DFT code, with the learned potential PET-MAD choosing the steps (2 atoms): 16 s on 8 vCPUs (Intel Xeon).", "r²SCAN+rVV10 single point of a molecule in our DFT code, with a search for lower electronic states (2 atoms): 20 s on 8 vCPUs (AMD EPYC 9755).", "rev-vdW-DF2 single point of a molecule in our DFT code, with a search for lower electronic states (2 atoms): 19 s on 8 vCPUs (Intel Xeon).", "RPBE single point of a molecule in our DFT code, with a search for lower electronic states (2 atoms): 11 s on 8 vCPUs (Intel Xeon).", "HSE06-D3(BJ) single point of a molecule in our DFT code, with a search for lower electronic states (2 atoms): 18 s on 8 vCPUs (Intel Xeon).", "rev-vdW-DF2 single point in our DFT code, with a search for lower electronic states, 2 runs (161 to 163 atoms): 268 to 361 s each on 16 vCPUs (AMD EPYC, Intel Xeon 6975P-C).", "RPBE single point in our DFT code, with a search for lower electronic states, 2 runs (161 to 163 atoms): 310 to 419 s each on 16 vCPUs (Intel Xeon).", "HSE06-D3(BJ) single point in our DFT code, with a search for lower electronic states, 2 runs (161 to 163 atoms): 45 to 48 s each on one H100.", "rev-vdW-DF2 single points on 3 structures in our DFT code, with a search for lower electronic states (163 atoms): 3,211 s on 16 vCPUs (Intel Xeon 6975P-C).", "RPBE single points on 3 structures in our DFT code, with a search for lower electronic states (163 atoms): 1,939 s on 16 vCPUs (AMD EPYC).", "HSE06-D3(BJ) single points on 3 structures in our DFT code, with a search for lower electronic states (163 atoms): 139 s on one H100.", "r²SCAN+rVV10 force constants by finite differences in our DFT code, 4 runs (161 to 163 atoms): 4,229 to 15,178 s each on 16 vCPUs (AMD EPYC, Intel Xeon, Intel Xeon 6975P-C).", "r²SCAN+rVV10 force constants by finite differences in our DFT code (2 atoms): 35 s on 8 vCPUs (Intel Xeon).", "search for the lowest product with the learned potential PET-MAD and D3(BJ) (163 atoms): 371 s on 16 vCPUs (AMD EPYC).", "ωB97M-V single point in our DFT code, with a search for lower electronic states (161 atoms): 137 s on one H100."]}